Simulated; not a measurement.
{"formula": "CdSeO4", "space_group": "Pmn2_1", "property": "Seebeck coefficient against doping and temperature", "of": {"carriers": "holes"}, "method": {"name": "Boltzmann equation at a constant relaxation time, on r²SCAN's bands with spin–orbit coupling", "program": "The DFT code and BoltzTraP2 26.3.1", "known_error": "In our only tests with gaps over 1 eV in r²SCAN, on three oxides and TiCoSb, whose gaps reach 2.2 eV, it fell short of all 14 measured coefficients, typically by a third."}, "notes": ["BoltzTraP2 interpolated the bands from 262 k-points that symmetry leaves distinct, and misses further points near the edges by about 1 meV.", "Each mass is that of one parabolic band with as many holes and the same conductivity or Seebeck coefficient.", "The values without an axis are for grains of all orientations side by side.", "While one sign of carrier conducts, the coefficient depends on how the relaxation time changes with energy, and not on its length. The second set of values has scattering in proportion to the density of states, which in doped crystals missed measurements by more, nearly always falling short, and sometimes had the wrong sign.", "Doping only moves the Fermi level in the static crystal's bands, which is crude at 10²¹ per cm³. Phonon drag and polarons are left out, and whether the crystal can be so doped or so heated isn't calculated.", "The remaining notes are on the crystal's structure and ground state.", "The gap in r²SCAN is typically 20 to 30% too narrow, by our tests."], "caution": "Some of these results are doubtful; see the notes after them.", "structure": {"cell": {"a": 6.602, "b": 4.948, "c": 4.968}, "sites": [["Cd", "2a", 0, 0.1024, 0], ["Se", "2a", 0, 0.653, 0.4604], ["O", "2a", 0, 0.3308, 0.3901], ["O", "2a", 0, 0.6895, 0.7883], ["O", "4b", 0.1958, 0.8082, 0.3179]], "relaxed_in": "r²SCAN", "starting_structure": "a calculated one from the Materials Cloud three-dimensional crystals database, as copied in the data set Massive Atomic Diversity"}, "values": {"net_doping_per_cm3": [1e+18, 1e+19, 1e+20, 1e+21], "seebeck_coefficient_microvolt_per_K": {"300 K": [784, 586, 390, 210], "600 K": [872, 674, 475, 279], "900 K": [906, 707, 509, 311]}, "seebeck_coefficient_with_scattering_by_density_of_states_microvolt_per_K": {"300 K": [685, 487, 292, 125], "600 K": [812, 613, 416, 228], "900 K": [872, 673, 476, 281]}, "seebeck_coefficient_by_axis_microvolt_per_K": {"a": {"300 K": [749, 551, 356, 185], "600 K": [863, 665, 467, 274], "900 K": [905, 707, 508, 312]}, "b": {"300 K": [773, 575, 379, 198], "600 K": [864, 666, 468, 272], "900 K": [899, 701, 502, 305]}, "c": {"300 K": [859, 661, 462, 258], "600 K": [893, 695, 496, 296], "900 K": [917, 718, 520, 321]}}, "conductivity_over_relaxation_time_1e18_per_ohm_m_s": {"300 K": [0.006, 0.06, 0.6, 5.7], "600 K": [0.0049, 0.049, 0.49, 4.8], "900 K": [0.0042, 0.042, 0.42, 4.1]}, "conductivity_over_relaxation_time_by_axis_1e18_per_ohm_m_s": {"a": {"300 K": [0.0042, 0.042, 0.41, 3.5], "600 K": [0.0029, 0.029, 0.29, 2.8], "900 K": [0.0025, 0.025, 0.25, 2.4]}, "b": {"300 K": [0.01, 0.1, 1.0, 9.5], "600 K": [0.0078, 0.078, 0.78, 7.6], "900 K": [0.0065, 0.065, 0.65, 6.4]}, "c": {"300 K": [0.0034, 0.034, 0.35, 4.1], "600 K": [0.004, 0.04, 0.4, 4.0], "900 K": [0.0037, 0.037, 0.37, 3.7]}}, "fermi_level_below_the_valence_band_top_eV": {"300 K": [-0.16, -0.1, -0.04, 0.03], "600 K": [-0.4, -0.28, -0.16, -0.03], "900 K": [-0.65, -0.47, -0.29, -0.11]}, "conductivity_mass_in_electron_masses": {"300 K": [4.7, 4.7, 4.7, 4.9], "600 K": [5.7, 5.7, 5.7, 5.9], "900 K": [6.7, 6.7, 6.7, 6.8]}, "seebeck_mass_in_electron_masses": {"300 K": [9.5, 9.5, 9.6, 10], "600 K": [9.4, 9.4, 9.4, 9.3], "900 K": [8.1, 8.1, 8.1, 8.0]}, "highest_power_factor_over_relaxation_time_1e10_W_per_m_K2_s": {"300 K": 25, "600 K": 37, "900 K": 40}, "doping_at_that_power_factor_per_cm3": {"300 K": 1e+21, "600 K": 1e+21, "900 K": 1e+21}, "seebeck_coefficient_at_that_power_factor_microvolt_per_K": {"300 K": 210, "600 K": 279, "900 K": 311}, "gap_of_these_bands_eV": 2.97}, "ground_state": {"method": "r²SCAN", "program": "dft", "energy_above_hull_meV_per_atom": 8, "magnetic_order": "none"}, "notes_on_the_results": {"notes": ["The bands have a gap of 2.97 eV, against a gap of 2.96 eV without spin–orbit coupling.", "Within 0.3 eV of their top, the valence bands have maxima at the zone-boundary point k = (0, 0.5, 0) (one valley), at a point near k = (0.5, 0.25, 0.32) (4 valleys, in one spin–orbit branch, 0.06 eV lower), at the zone-boundary point k = (0.5, 0, 0.5) (one valley, shared by 3 bands of one spin, 0.06 eV lower), at the zone-boundary point k = (0.5, 0.5, 0.5) (one valley, 0.07 eV lower) and further off at other points. Here k is in the reciprocal axes of the conventional cell. Valleys with a barrier of under 15 meV between them count as one. Where the coupling parts the spins, a valley that is named for a point may lie beside it.", "The highest power factor is sought among the dopings of 10¹⁷ to 10²¹ per cm³ that give the coefficient the carriers' own sign, and leave the Fermi level within 0.5 eV of the gap. At 300, 600 and 900 K it is still rising at one of those limits.", "The remaining notes are on the crystal's structure and ground state.", "The crystal lies 8 meV per atom above another structure of this formula, one from the Materials Project in space group Cmcm."]}, "run_times": {"this_property": ["r²SCAN+SOC single point with band energies, 3 runs (12 atoms, 72 k-points): from 14 s (bands at 54 k-points) to 38 s (bands at 200 k-points) on 16 vCPUs (AMD EPYC), summing to 70 s.", "BoltzTraP2, band interpolation and Boltzmann transport (12 atoms, 22 bands, 262 irreducible k-points): 8 s on 4 vCPUs (AMD EPYC).", "BoltzTraP2, band interpolation and search for valleys (12 atoms, 22 bands, 262 irreducible k-points): 4 s on 4 vCPUs (AMD EPYC).", "Together these used 19 vCPU-minutes."]}}